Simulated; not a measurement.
{"series": "SiH3OCH3* → CH3O* + SiH3*, on the clean faces of conductors", "what_changes": "the face", "about": "These values are gathered from the members' own records, and the series may have further members that aren't given here. A pair of members is compared in the methods that have both. The methods disagree on it if two put it in opposite orders, each by more than any stated margin, and it's otherwise too close to tell if one is within that margin. Signs are counted likewise. A percentage is null where the mean size is within the margin. Agreement between methods doesn't show that they're right.", "quantities": [{"quantity": "the reaction's energy, in eV", "methods_and_checks": ["Plane-wave PAW DFT. rev-vdW-DF2 made the structures and vibrations, from starts that learned potentials proposed, and r²SCAN+rVV10, optB88-vdW and RPBE are single points on those structures. optB88-vdW is close kin to rev-vdW-DF2, so their agreement shows little, and RPBE has no dispersion, so it binds large fragments too weakly. A star marks what is adsorbed. Each fragment is alone in its cell on a clean face, where a film that grows is crowded and rough. Energies are electronic, with no zero-point energy unless they say so. Against 9 binding energies of H, O and small molecules on Ru, Rh and Ir, derived from measurements, the mean absolute error was 0.33 eV (29% of the mean size) in rev-vdW-DF2, 0.49 (43%) in r²SCAN+rVV10, 0.33 (29%) in optB88-vdW and 0.29 (25%) in RPBE. In rev-vdW-DF2, all of them were too strong. RPBE's error is mostly that of NH₃ and two alkanes, which it binds too weakly or not at all. In rev-vdW-DF2, 7 differences between them of over 0.2 eV (0.61 on average) were 25% off, and 100% had the right sign. So rev-vdW-DF2 missed our pass mark (0.2 eV and 25%, with differences under 50% off and 85% right in sign). Trends between faces are barely tested. No measured case had a halogen, a precursor or a large ligand, or was on Mo or a compound."], "members": [{"member": "HfSi(210)", "rev-vdW-DF2": -0.18, "r²SCAN+rVV10": -0.14, "optB88-vdW": -0.16, "RPBE": -0.32}, {"member": "NbSi₂(10-12)", "rev-vdW-DF2": -0.5, "r²SCAN+rVV10": -0.56, "optB88-vdW": -0.63, "RPBE": -0.47}, {"member": "TaSi₂(10-12)", "rev-vdW-DF2": -0.39, "r²SCAN+rVV10": -0.48, "optB88-vdW": -0.43, "RPBE": -0.37}, {"member": "ZrSi₂(021)", "rev-vdW-DF2": -1.23, "r²SCAN+rVV10": -1.26, "optB88-vdW": -1.31, "RPBE": -1.33}], "agreement": {"margin": 0.05, "all methods but RPBE": {"on_each_member's_sign": {"agree": 4, "disagree": 0}, "on_each_pair's_order": {"agree": 6, "disagree": 0}}, "all methods": {"on_each_member's_sign": {"agree": 4, "disagree": 0}, "on_each_pair's_order": {"agree": 5, "disagree": 0, "too_close_to_tell": 1}}, "r²SCAN+rVV10 against rev-vdW-DF2": {"on_each_member's_sign": {"agree": 4, "disagree": 0}, "on_each_pair's_order": {"agree": 6, "disagree": 0}, "mean_difference": -0.035, "mean_absolute_difference_as_percent_of_the_mean_size": 9.6, "mean_absolute_difference_in_changes_between_members_as_percent_of_their_mean_size": 12.9}, "optB88-vdW against rev-vdW-DF2": {"on_each_member's_sign": {"agree": 4, "disagree": 0}, "on_each_pair's_order": {"agree": 6, "disagree": 0}, "mean_difference": -0.0575, "mean_absolute_difference_as_percent_of_the_mean_size": 11.7, "mean_absolute_difference_in_changes_between_members_as_percent_of_their_mean_size": 15.0}, "RPBE against rev-vdW-DF2": {"on_each_member's_sign": {"agree": 4, "disagree": 0}, "on_each_pair's_order": {"agree": 5, "disagree": 0, "too_close_to_tell": 1}, "mean_difference": -0.0475, "mean_absolute_difference_as_percent_of_the_mean_size": 12.6, "mean_absolute_difference_in_changes_between_members_as_percent_of_their_mean_size": 19.3}}}, {"quantity": "the barrier, as the rise from the reactants to the highest of them, the top and the products, in eV", "methods_and_checks": ["Plane-wave PAW DFT. rev-vdW-DF2 made the structures and vibrations, from starts that learned potentials proposed, and r²SCAN+rVV10, optB88-vdW and RPBE are single points on those structures. optB88-vdW is close kin to rev-vdW-DF2, so their agreement shows little, and RPBE has no dispersion, so it binds large fragments too weakly. A star marks what is adsorbed. Each fragment is alone in its cell on a clean face, where a film that grows is crowded and rough. Energies are electronic, with no zero-point energy unless they say so. Against 15 barriers of small molecules on Ru, Rh, Ir and NiAl, derived from measurements (three are those of functionals that match molecular beams, one of them RPBE), the mean absolute error was 0.41 eV (46% of the mean size) in rev-vdW-DF2, 0.50 (55%) in r²SCAN+rVV10, 0.35 (39%) in optB88-vdW and 0.16 (18%) in RPBE. On average rev-vdW-DF2 put the 7 from the gas 0.56 eV (77%) too low, the 5 splittings on the surface 0.29 eV (31%) too low and the 3 recombinations 0.28 eV (22%) too high. In rev-vdW-DF2, 29 differences between them of over 0.2 eV (0.87 on average) were 58% off, and 86% had the right sign. So rev-vdW-DF2 missed our pass mark (0.2 eV and 25%, with differences under 50% off and 85% right in sign). RPBE met it. Trends between faces are barely tested. No measured case had a halogen, a precursor or a large ligand, or was on Mo or a silicide."], "members": [{"member": "HfSi(210)", "rev-vdW-DF2": 0.24, "r²SCAN+rVV10": 0.27, "optB88-vdW": 0.24, "RPBE": 0.28}, {"member": "NbSi₂(10-12)", "rev-vdW-DF2": 0.26, "r²SCAN+rVV10": 0.27, "optB88-vdW": 0.23, "RPBE": 0.26}, {"member": "TaSi₂(10-12)", "rev-vdW-DF2": 0.16, "r²SCAN+rVV10": 0.17, "optB88-vdW": 0.28, "RPBE": 0.18}, {"member": "ZrSi₂(021)", "rev-vdW-DF2": 0.22, "r²SCAN+rVV10": 0.23, "optB88-vdW": 0.21, "RPBE": 0.2}], "agreement": {"margin": 0.05, "all methods but RPBE": {"on_each_member's_sign": {"agree": 4, "disagree": 0}, "on_each_pair's_order": {"agree": 0, "disagree": 1, "too_close_to_tell": 5}}, "all methods": {"on_each_member's_sign": {"agree": 4, "disagree": 0}, "on_each_pair's_order": {"agree": 0, "disagree": 1, "too_close_to_tell": 5}}, "r²SCAN+rVV10 against rev-vdW-DF2": {"on_each_member's_sign": {"agree": 4, "disagree": 0}, "on_each_pair's_order": {"agree": 3, "disagree": 0, "too_close_to_tell": 3}, "mean_difference": 0.015, "mean_absolute_difference_as_percent_of_the_mean_size": 6.8, "mean_absolute_difference_in_changes_between_members_as_percent_of_their_mean_size": 18.8}, "optB88-vdW against rev-vdW-DF2": {"on_each_member's_sign": {"agree": 4, "disagree": 0}, "on_each_pair's_order": {"agree": 0, "disagree": 1, "too_close_to_tell": 5}, "mean_difference": 0.02, "mean_absolute_difference_as_percent_of_the_mean_size": 18.2, "mean_absolute_difference_in_changes_between_members_as_percent_of_their_mean_size": 143.8}, "RPBE against rev-vdW-DF2": {"on_each_member's_sign": {"agree": 4, "disagree": 0}, "on_each_pair's_order": {"agree": 2, "disagree": 0, "too_close_to_tell": 4}, "mean_difference": 0.01, "mean_absolute_difference_as_percent_of_the_mean_size": 9.1, "mean_absolute_difference_in_changes_between_members_as_percent_of_their_mean_size": 62.5}}}]}